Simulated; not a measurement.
{"formula": "C10H6Br4Cl2HgN2", "space_group": "P-4b2", "property": "band gap", "method": {"name": "HSE06, without phonons or spin–orbit coupling, but for the values that name the coupling", "program": "dft"}, "notes": ["The change that spin–orbit coupling makes to the gap is from HSE06 made self-consistent with it."], "values": {"band_gap_eV": 4.18, "gap_type": "indirect", "valence_top_at": "X", "conduction_bottom_at": "Z", "least_direct_gap_eV": 4.38, "least_direct_gap_at": "Z", "band_gap_with_spin_orbit_eV": 4.13, "least_direct_gap_with_spin_orbit_eV": 4.33}, "structure": {"cell": {"a": 13.995, "c": 3.854}, "sites": [["Hg", "2c", 0, 0.5, 0], ["C", "4g", 0.2399, 0.7399, 0], ["C", "8i", 0.0996, 0.2927, 0.1192], ["C", "8i", 0.1686, 0.2216, 0.1219], ["N", "4g", 0.3798, 0.8798, 0], ["H", "4g", 0.1852, 0.6852, 0], ["H", "8i", 0.0277, 0.281, 0.2148], ["Br", "8i", 0.099, 0.8635, 0.7072], ["Cl", "4h", 0.0947, 0.5947, 0.5]], "relaxed_in": "r²SCAN+rVV10", "starting_structure": "a measured one from the Crystallography Open Database"}, "ground_state": {"method": "r²SCAN+rVV10", "program": "dft", "energy_above_hull_meV_per_atom": 278, "band_gap_eV": 3.23, "band_gap_with_spin_orbit_eV": 3.17, "magnetic_order": "none"}, "notes_on_the_results": {"on_the_method": {"known_error": "In our tests on ten ionic halides to which it gave 4 to 6 eV, HSE06 was 1.1 to 2.6 eV narrower than the measured band gap."}}, "run_times": {"this_property": ["HSE06 single point with band energies, 2 runs (50 atoms, 6 k-points): 41 s (bands at 4 k-points) and 48 s (bands at 3 k-points) on 16 vCPUs (AMD EPYC).", "HSE06+SOC single point with band energies (50 atoms, 6 k-points, bands at 3 k-points): 3.0 min on 32 vCPUs (AMD EPYC).", "Together these used 2.0 vCPU-hours."]}}